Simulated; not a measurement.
{"subject": "CdTe with Na on 6.25% of the Cd sites (9.0×10²⁰ cm⁻³)", "series": ["Dopants on 6.25% of the Cd sites of CdTe (9.0×10²⁰ cm⁻³)", "Na on Cd in CdTe"], "host": {"name": "CdTe", "space_group": "F-43m", "conventional_vectors_ang": {"a": [6.517, 0.0, 0.0], "b": [0.0, 6.517, 0.0], "c": [0.0, 0.0, 6.517]}, "about": "Its lattice was relaxed beforehand in our DFT code, with r²SCAN+rVV10.", "conduction_edge_at": "Γ", "valence_edge_at": "Γ"}, "cell": {"about": "One neutral dopant in a periodic cell with the undoped lattice, so the dopants form an ordered array, all of them substitutional, with no pairs, clusters or compensating defects. It doesn't show whether so much can be dissolved, or how much of it would be active in a real sample. In particular, one neutral dopant can't form a negative DX centre by taking another's electron.", "formula": "Cd15Te16Na", "nearest_dopants_apart_ang": 11.3, "vectors_ang": [[-6.517, 6.517, 6.517], [6.517, -6.517, 6.517], [6.517, 6.517, -6.517]]}, "structure": {"method": "r²SCAN in VASP 6.6.1 (our patched build), on a k-mesh of 3×3×3, through Γ, with our own optimiser. PBEsol first relaxed 6 starts with no symmetry in a cell of 64 atoms: the dopant on its site, with its neighbours moved out or in, with a bond broken in either of two ways, and shaken. r²SCAN then relaxed the lowest few there, each with the symmetry that it nearly had, and the best once more with no symmetry and a bond stretched. The lowest, and up to three others that might be lower at this concentration, were then relaxed in this cell. A form with less symmetry is taken only if it's lower by about 0.03 eV. In r²SCAN, a dopant whose valence differs from the replaced atom's began with a moment, and unless one is given lost it, or was lower without it. A hybrid's own relaxation, which wasn't run, might trap a carrier that this leaves free.", "site": "Cd site, beside 4 Te", "point_group": "-43m", "keeps_the_site's_symmetry": true, "dopant's_move_ang": 0.0, "bonds_ang": ["Te 2.927", "Te 2.927", "Te 2.927", "Te 2.927"], "the_replaced_atom's_bonds_ang": ["Te 2.822", "Te 2.822", "Te 2.822", "Te 2.822"], "atoms_near_the_dopant_ang": ["Na 0.000 0.000 0.000", "Te 1.690 -1.690 -1.690", "Te -1.690 1.690 -1.690", "Te -1.690 -1.690 1.690", "Te 1.690 1.690 1.690"]}, "lattice_strain": {"method": "r²SCAN in VASP 6.6.1 (our patched build): the doped cell's stress, less the undoped cell's and corrected for the plane waves' cutoff and the forces left on its atoms, over the host's stiffness. This is the strain that would free the cell, to first order, averaged over the dopant's orientations. It includes the free carriers' own effect. The bands below are at the undoped lattice, and the gap's further change is the undoped host's under this strain, in r²SCAN.", "known_error": "Against measured lattices, for 17 dopants in Si, Ge, diamond, GaAs, GaSb and two oxides, the median error in the strain over the dopants' density was 0.25 Å³, or 9%, with every sign right, which passed our check. In those oxides, Nb's in SrTiO₃ was 1% too large, and Sn's in In₂O₃ 37% too small. It has no layered host.", "mean_linear_strain_percent": 0.184, "linear_strain_over_the_dopants'_density_ang3": 2.04, "gap's_further_change_eV": -0.018}, "bands": {"method": "Each method is a self-consistent run in VASP 6.6.1 (our patched build) on the structure above, with a Gaussian smearing of 0.08 eV and no spin–orbit coupling. Our own script unfolds its orbitals by projecting them on the host's Bloch states. A doped cell's band edge is where most of the weight of the host's edge state has gone, so the dopant's own states may lie in the gap beyond it. Where the dopant splits degenerate states, an edge or valley is the mean of those that fold onto one k-point of the cell. Changes are from the same cell with no dopant, and an edge's own shift is against the mean potential at the cores of the host's atoms beyond the dopant's neighbours. A share on an atom is that of the weight within all the atoms' spheres. Carriers count as free where over half of their orbital (or 35%, if that gives a whole number of them) lies on the host's few states nearest the edge, or nearly all on its nearest dozen, and the edge itself holds some. Two filled orbitals that share one such state evenly count as one. The plane waves reach 330 eV, with the PAW files Cd_GW, Na_pv and Te_GW. The undoped host's Fermi surface for that many carriers comes from fine k-meshes of its primitive cell, in the same method, at 0 K, and gives the rigid bands' values. The unfolded band's shift and slope at 4 pairs of k-points then give the values with the dopant, and those with the same carriers in a uniform background in its place. Those points lie away from the array's Bragg planes, on HSE06's surface for the nearest of 0.5, 1, 2 or 3 carriers in the cell. An ordered array also slows an orbital just by mixing in the host's states that it folds nearby, as a random alloy wouldn't. So the slope is divided by that which the same mixture of up to 14 of the nearest would have in the rigid bands. The Fermi level and the edges keep the array's repulsion between those states, except among nearly level ones, whose mean is taken. The optical mass is ne²/ε₀ωp², with ωp unscreened, so a measured plasma edge lies lower by about √ε∞. It has no enhancement by phonons. None of these functionals has the carriers' dynamical screening, which narrows a real doped crystal's gap, and only the hybrid has part of their exchange. The absorption edge is the lowest vertical transition that the carriers don't block, whether or not it's allowed, with no excitons or band tails. The band that holds no carriers is taken to shift as its edge does. The array folds host states near the valence edge onto each other, and the dopant's self-consistent potential mixes them. The scattering potential is the root-mean-square matrix element between those that first become nearly level, about 0.19 eV from the edge and 0.68 Å⁻¹ apart, times the cell's volume. Where a second band is nearly level at the same wavevector, the mean includes the element with it too, which may be zero by symmetry. In the Born approximation the rate of scattering between them goes as its square. It isn't a mobility, and says nothing of scattering between other states. It's left out where the dopant mixes them strongly with further levels.", "known_error": "The masses missed our check against measured plasma energies: for 10 pairs of host and dopant, HSE06's median error was 32%, and the meta-GGAs' 19 to 34%. In HSE06, Mo in In₂O₃ got no mass, and counts as a miss. P in Ge was within 1%, Sn in In₂O₃ about 10% too light, C in GaAs 45% too heavy, and Nb in SrTiO₃ 65% too light. Two labs' masses for Al in ZnO themselves differ by a factor of 1.8. The rise of the absorption edge, or of the Fermi level over the valence edge, missed our check: for 10 donors in oxides and GaN, HSE06's was always above the measured one, by a median of 0.24 eV, or 82%, and the meta-GGAs' by 0.23 to 0.29 eV. It had the right order in 39 of the 41 pairs of one lab's samples that differ by over 0.05 eV. The gap's narrowing by carriers missed our check: for Si in β-Ga₂O₃ and Zn in GaAs, HSE06 gave only about 12% of that inferred from measurements, and the meta-GGAs about 5%. In our tests on F in ZnO and Al in Si, a cutoff of 620 eV with finer grids moved the meta-GGAs' change of gap, Fermi level and mass by at most 1%. For Al in 54 atoms of Si, a finer k-mesh moved HSE06's by 3%, 1% and under 1%. The array's shape matters. For 147 dopants in two shapes of cell, scaled to one concentration, r²SCAN's change of gap differed by a median of 0.012 eV (28% of it), and for one in ten by over 0.04 eV, or more than its own size. Between two shapes of cell, for 120 donors and acceptors in r²SCAN, the dopant's effect on the Fermi level differed by a median of 0.006 eV (2% of its depth), and for one in ten by over 0.04 eV (9%). Its effect on the mass differed by under 4% of the mass for nine in ten. ", "HSE06, a screened hybrid": {"k_mesh": "2×2×2, shifted off Γ", "spin": "It was run without spin.", "outcome": "Each dopant gives 1 free hole to the host's valence band, or 9.0×10²⁰ cm⁻³.", "undoped_gap_eV": 1.541, "gap_change_eV": 0.113, "conduction_edge": {"shift_eV": 0.186, "weight_kept_percent": 94, "on_the_dopant_percent": 0.5}, "valence_edge": {"shift_eV": 0.073, "weight_kept_percent": 97, "on_the_dopant_percent": 0.1}, "free_holes": {"with_the_dopant": {"fermi_level_below_the_valence_edge_eV": 0.188, "fermi_level_below_the_conduction_edge_eV": 1.842, "absorption_edge's_rise_eV": 0.471, "optical_mass_in_electron_masses": 0.668, "unscreened_plasma_energy_eV": 1.37}, "undoped_in_a_uniform_background": {"gap_change_eV": 0.003, "fermi_level_below_the_valence_edge_eV": 0.209, "absorption_edge's_rise_eV": 0.382, "optical_mass_in_electron_masses": 0.61, "unscreened_plasma_energy_eV": 1.43}, "undoped_with_rigid_bands": {"fermi_level_below_the_valence_edge_eV": 0.206, "absorption_edge's_rise_eV": 0.376, "optical_mass_in_electron_masses": 0.609, "unscreened_plasma_energy_eV": 1.43, "states_at_the_fermi_level_per_eV_cm3": 6.9e+21}}, "band_at_the_fermi_surface": {"slope_over_the_undoped_band's": 0.91, "at_each_pair_of_k_points": [0.91, 0.91, 0.91, 0.91], "with_only_the_seven_nearest_put_down_to_the_array": 0.9, "with_the_array's_own_slowing": 0.88, "weight_kept_percent": 90, "on_the_dopant_percent": 0.2, "on_the_replaced_atom_when_undoped_percent": 1.0}, "scattering_potential_for_holes_eV_ang3": 45.0}, "r²SCAN, a meta-GGA": {"k_mesh": "6×6×6, shifted off Γ", "spin": "It was started with a moment, and lost it.", "outcome": "Each dopant gives 1 free hole to the host's valence band, or 9.0×10²⁰ cm⁻³.", "undoped_gap_eV": 1.208, "gap_change_eV": 0.132, "conduction_edge": {"shift_eV": 0.196, "weight_kept_percent": 94, "on_the_dopant_percent": 0.4}, "valence_edge": {"shift_eV": 0.064, "weight_kept_percent": 97, "on_the_dopant_percent": 0.1}, "free_holes": {"with_the_dopant": {"fermi_level_below_the_valence_edge_eV": 0.175, "fermi_level_below_the_conduction_edge_eV": 1.514, "absorption_edge's_rise_eV": 0.472, "optical_mass_in_electron_masses": 0.705, "unscreened_plasma_energy_eV": 1.33}, "undoped_in_a_uniform_background": {"gap_change_eV": 0.028, "fermi_level_below_the_valence_edge_eV": 0.196, "absorption_edge's_rise_eV": 0.39, "optical_mass_in_electron_masses": 0.636, "unscreened_plasma_energy_eV": 1.4}, "undoped_with_rigid_bands": {"fermi_level_below_the_valence_edge_eV": 0.198, "absorption_edge's_rise_eV": 0.364, "optical_mass_in_electron_masses": 0.63, "unscreened_plasma_energy_eV": 1.41, "states_at_the_fermi_level_per_eV_cm3": 7.1e+21}, "rigid_bands'_change_with_spin_orbit_coupling": {"fermi_level's_depth_eV": 0.146, "optical_mass_percent": 16}}, "band_at_the_fermi_surface": {"slope_over_the_undoped_band's": 0.89, "at_each_pair_of_k_points": [0.89, 0.89, 0.89, 0.89], "with_only_the_seven_nearest_put_down_to_the_array": 0.89, "with_the_array's_own_slowing": 0.86, "weight_kept_percent": 88, "on_the_dopant_percent": 0.2, "on_the_replaced_atom_when_undoped_percent": 1.0}, "scattering_potential_for_holes_eV_ang3": 47.0}, "TASK, a meta-GGA made for band gaps": {"k_mesh": "6×6×6, shifted off Γ", "spin": "It was started with a moment, and lost it.", "outcome": "Each dopant gives 1 free hole to the host's valence band, or 9.0×10²⁰ cm⁻³.", "undoped_gap_eV": 1.981, "gap_change_eV": 0.147, "conduction_edge": {"shift_eV": 0.211, "weight_kept_percent": 92, "on_the_dopant_percent": 0.1}, "valence_edge": {"shift_eV": 0.064, "weight_kept_percent": 97, "on_the_dopant_percent": 0.1}, "free_holes": {"with_the_dopant": {"fermi_level_below_the_valence_edge_eV": 0.175, "fermi_level_below_the_conduction_edge_eV": 2.303, "absorption_edge's_rise_eV": 0.475, "optical_mass_in_electron_masses": 0.719, "unscreened_plasma_energy_eV": 1.32}, "undoped_in_a_uniform_background": {"gap_change_eV": 0.033, "fermi_level_below_the_valence_edge_eV": 0.198, "absorption_edge's_rise_eV": 0.384, "optical_mass_in_electron_masses": 0.64, "unscreened_plasma_energy_eV": 1.4}, "undoped_with_rigid_bands": {"fermi_level_below_the_valence_edge_eV": 0.199, "absorption_edge's_rise_eV": 0.353, "optical_mass_in_electron_masses": 0.634, "unscreened_plasma_energy_eV": 1.4, "states_at_the_fermi_level_per_eV_cm3": 7.1e+21}}, "band_at_the_fermi_surface": {"slope_over_the_undoped_band's": 0.88, "at_each_pair_of_k_points": [0.88, 0.88, 0.88, 0.88], "with_only_the_seven_nearest_put_down_to_the_array": 0.87, "with_the_array's_own_slowing": 0.85, "weight_kept_percent": 89, "on_the_dopant_percent": 0.1, "on_the_replaced_atom_when_undoped_percent": 1.1}, "scattering_potential_for_holes_eV_ang3": 46.0}, "LAK, a meta-GGA made for gaps and bonding": {"k_mesh": "6×6×6, shifted off Γ", "spin": "It was started with a moment, and lost it.", "outcome": "Each dopant gives 1 free hole to the host's valence band, or 9.0×10²⁰ cm⁻³.", "undoped_gap_eV": 1.411, "gap_change_eV": 0.117, "conduction_edge": {"shift_eV": 0.184, "weight_kept_percent": 94, "on_the_dopant_percent": 0.4}, "valence_edge": {"shift_eV": 0.067, "weight_kept_percent": 97, "on_the_dopant_percent": 0.1}, "free_holes": {"with_the_dopant": {"fermi_level_below_the_valence_edge_eV": 0.175, "fermi_level_below_the_conduction_edge_eV": 1.703, "absorption_edge's_rise_eV": 0.456, "optical_mass_in_electron_masses": 0.707, "unscreened_plasma_energy_eV": 1.33}, "undoped_in_a_uniform_background": {"gap_change_eV": 0.014, "fermi_level_below_the_valence_edge_eV": 0.195, "absorption_edge's_rise_eV": 0.373, "optical_mass_in_electron_masses": 0.642, "unscreened_plasma_energy_eV": 1.39}, "undoped_with_rigid_bands": {"fermi_level_below_the_valence_edge_eV": 0.197, "absorption_edge's_rise_eV": 0.36, "optical_mass_in_electron_masses": 0.636, "unscreened_plasma_energy_eV": 1.4, "states_at_the_fermi_level_per_eV_cm3": 7.2e+21}}, "band_at_the_fermi_surface": {"slope_over_the_undoped_band's": 0.9, "at_each_pair_of_k_points": [0.9, 0.9, 0.9, 0.9], "with_only_the_seven_nearest_put_down_to_the_array": 0.89, "with_the_array's_own_slowing": 0.87, "weight_kept_percent": 89, "on_the_dopant_percent": 0.2, "on_the_replaced_atom_when_undoped_percent": 1.1}, "scattering_potential_for_holes_eV_ang3": 44.0}, "agreement": "The methods agree on the number of free carriers. At the undoped lattice the gap widens in HSE06, r²SCAN, TASK and LAK. Against the rigid bands', the optical mass rises in HSE06, r²SCAN, TASK and LAK."}, "run_times": ["PBEsol relaxation of a doped cell in VASP, 6 runs (64 atoms): 459 to 1,187 s each on 8 vCPUs (Intel Xeon).", "r²SCAN relaxation of a doped cell in VASP, 2 runs (64 atoms): 773 to 3,719 s each on 32 vCPUs (AMD EPYC).", "r²SCAN relaxation of a doped cell in VASP (32 atoms): 462 s on 8 vCPUs (AMD EPYC).", "r²SCAN bands of the doped cell in VASP (32 atoms): 719 s on 16 vCPUs (AMD EPYC).", "r²SCAN relaxation of a doped cell in VASP (32 atoms): 281 s on 16 vCPUs (AMD EPYC).", "r²SCAN stress of the doped cell in VASP (32 atoms): 1,829 s on 32 vCPUs (Intel Xeon).", "r²SCAN stress of the undoped cell in VASP (32 atoms): 718 s on 16 vCPUs (AMD EPYC).", "r²SCAN bands of the doped cell in VASP (32 atoms): 769 s on 32 vCPUs (AMD EPYC).", "r²SCAN bands of the undoped cell in VASP (32 atoms): 352 s on 16 vCPUs (AMD EPYC).", "r²SCAN bands of the undoped cell with carriers in a uniform background in VASP (32 atoms): 607 s on 16 vCPUs (AMD EPYC).", "TASK bands of the doped cell in VASP (32 atoms): 625 s on 32 vCPUs (AMD EPYC).", "TASK bands of the undoped cell in VASP (32 atoms): 606 s on 16 vCPUs (AMD EPYC).", "TASK bands of the undoped cell with carriers in a uniform background in VASP (32 atoms): 573 s on 16 vCPUs (AMD EPYC).", "LAK bands of the doped cell in VASP (32 atoms): 751 s on 32 vCPUs (AMD EPYC).", "LAK bands of the undoped cell in VASP (32 atoms): 468 s on 16 vCPUs (AMD EPYC).", "LAK bands of the undoped cell with carriers in a uniform background in VASP (32 atoms): 771 s on 16 vCPUs (AMD EPYC).", "HSE06 bands of the doped cell in VASP (32 atoms): 1,595 s on 32 vCPUs (AMD EPYC).", "HSE06 bands of the undoped cell in VASP (32 atoms): 1,629 s on 32 vCPUs (AMD EPYC).", "HSE06 bands of the undoped cell with carriers in a uniform background in VASP (32 atoms): 2,031 s on 32 vCPUs (AMD EPYC)."]}